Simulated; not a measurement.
{"formula": "C", "space_group": "Fd-3m", "property": "point defect", "of": {"defect": "interstitial Cr"}, "method": {"name": "HSE06 supercell at one k-point, with the atoms relaxed from where r²SCAN left them after a search in PBEsol, and corrected for its size, with r²SCAN's changes of energy in a larger supercell of 280 atoms", "program": "VASP 6.6.1, with our DFT code for the band gap and the permittivities, and pydefect 0.10.1 for the correction", "known_error": "Twelve levels of V to Ni in five semiconductors, none an oxide or halide, lay 0.2 eV too near the valence band on average and up to 0.75; those tests had no larger supercell and no relaxation in the hybrid. This method failed a later check on impurities of many sorts, though it would have passed without the cases in Ge. It missed 11 of 52 measured levels, and we allowed at most a fifth. With each missed one put at a band edge, it was off by 17% of the gap on average, and a guess of mid-gap by 24%. That leaves out 54 more, which it hadn't settled or hadn't been run for. Of the 33 in hosts other than Ge it missed 2, and was off by 9%, against that guess's 24%."}, "notes": ["Where Cr has a partly filled d or f shell, its levels are less sure, since its starting structures and spins come from semilocal functionals, and a hybrid too can misplace such a shell.", "Only its likeliest places were calculated, so a lower one may have been missed. Only the nearest neighbours are listed, so longer bonds may be left out.", "The remaining notes are on the crystal's structure and ground state.", "A real form can lie above another if it is made at high pressure or temperature. DFT can also misrank two forms, as r²SCAN puts rutile above anatase, and hcp Co above bcc.", "The gap in r²SCAN is typically 20 to 30% too narrow, by our tests."], "caution": "Some of these results are doubtful; see the notes after them.", "structure": {"origin_choice": 2, "cell": {"a": 3.56}, "sites": [["C", "8a", 0.125, 0.125, 0.125]], "relaxed_in": "r²SCAN", "starting_structure": "a measured one from the Crystallography Open Database"}, "values": {"host_band_gap_eV": 5.3, "stable_charges": [2, 1, 0, -1], "transition_levels": [{"charges": "+2/+1", "above_valence_band_eV": 0.37, "below_conduction_band_eV": 4.94}, {"charges": "+1/0", "above_valence_band_eV": 1.33, "below_conduction_band_eV": 3.98}, {"charges": "0/-1", "above_valence_band_eV": 3.81, "below_conduction_band_eV": 1.5}], "capture_of_a_carrier": {"charge_before": -1, "captures": "hole", "zero_phonon_line_eV": 3.81, "relaxation_energy_eV": 0.15, "mean_phonon_energy_meV": 112, "huang_rhys_factor": 1.3, "classical_barrier_to_nonradiative_capture_eV": 22.79, "emission_peak_if_radiative_eV": 3.66, "emission_width_at_300_K_eV": 0.31}}, "ground_state": {"method": "r²SCAN", "program": "our DFT code", "energy_above_hull_meV_per_atom": 113, "magnetic_order": "none"}, "notes_on_the_results": {"notes": ["Charges from +4 to −4 were calculated, in a supercell of 128 atoms whose images lie 10.1 Å apart. There, at one mean-value k-point, away from Γ, VASP relaxed 23 defect structures with PBEsol, and then, with r²SCAN, the best at each charge that the defect held. A relaxation stops, often at its first step in the second functional, once it is predicted to gain under 4 meV more in the first or 8 meV in the second, and that gain is counted. One that runs out of steps may have up to 50 meV left. The size correction (after Kumagai and Oba) uses a static permittivity of 5.8.", "VASP then relaxed the perfect cell and seven of the defect's structures in HSE06, on the same lattice. The perfect cell's atoms hardly moved. The valence-band top is the perfect cell's highest level, moved by r²SCAN's step from its k-point to the true top, and the gap of 5.3 eV is HSE06's by our DFT code.", "With r²SCAN, VASP also relaxed the states that are stable or nearly so in a larger supercell, of 280 atoms whose images lie 12.8 Å apart, and corrected them likewise. That changed their energies by −0.26 eV at +2, −0.24 eV at +1, −0.23 eV at 0, −0.30 eV at −1 and −0.46 eV at −2. HSE06 wasn't run in that cell, and its energies at those charges are given the same changes. A still larger cell might move a level by up to as much again, either way.", "As the Fermi level rises through the gap, the defect's charge goes from +2 to +1, then 0, then −1. (+2/+1) lies 0.37 eV above the valence-band top and 4.94 eV below the conduction-band bottom. (+1/0) lies 1.33 eV above the valence-band top and 3.98 eV below the conduction-band bottom. (0/−1) lies 3.81 eV above the valence-band top and 1.50 eV below the conduction-band bottom.", "Counting from the valence-band top, the study from r²SCAN's energies, in the same gap, has (+2/+1) at 0.61 eV; (+1/0) at 1.33 eV; (0/−1) at 3.80 eV; (−1/−2) at 5.25 eV.", "At a charge of +2, it has 10 C at 1.74 to 1.99 Å. At a charge of +1, with one unpaired electron and 68% of the atoms' spin on one Cr, it has 10 C at 1.73 to 2.01 Å. At a charge of 0, it has 10 C at 1.72 to 2.00 Å. At a charge of −1, with one unpaired electron and 57% of the atoms' spin on one Cr, it has 10 C at 1.76 to 2.04 Å.", "At a charge of −2 it can rearrange, but the best such structure that was found misses being stable by 0.08 eV where it comes nearest: it has 10 C at 1.76 to 2.03 Å.", "The defect's own relaxation in HSE06 gained 0.02 eV at +2, 0.02 eV at +1, 0.02 eV at 0, 0.03 eV at −1, 0.02 eV at −2, 0.03 eV at −3 and 0.03 eV at −4.", "At a charge of −1 the defect can capture a hole from the valence-band top, which frees 3.81 eV. The atoms then move, by 0.7 amu^½ Å in mass-weighted distance, and give 0.15 eV to phonons, so the emission peaks at 3.66 eV. By the forces that set off that motion, the phonons' mean energy is 112 meV, and so the Huang–Rhys factor is 1.3. That makes the band 0.30 eV wide at half its height in the cold, and 0.31 eV at 300 K. The two states' parabolas cross 22.8 eV up, which is the classical barrier to capture without light. Any error in HSE06's gap passes into these energies. Stiff modes rule the phonons' mean energy, so the Huang–Rhys factor is a lower bound. This isn't the light of a transition within Cr's own d or f shells, which wasn't calculated. In our one test, HSE06 put the emission of C in GaN 0.6 eV too low.", "In r²SCAN another spin lay about as low at a charge of −2. The hybrid may not have been run with that spin, so such a charge may be more stable than it seems here.", "HSE06 often makes so wide a gap too narrow, by a few tenths of an eV or, in the widest, by over 2 eV, so levels may lie further from one edge or both than is given, and one just inside the true gap may be missed.", "The functionals r²SCAN, HSE06 and DD-RSH-CAM agree that this defect can turn positive (a donor level) or negative (an acceptor level), but not on its charges: in r²SCAN it is stable at a charge of +2, +1, 0, −1 and −2; in HSE06 and DD-RSH-CAM at +2, +1, 0 and −1. A level counts here however deep it is, and needn't dope the crystal. Of the levels that can be compared, (+2/+1) differs most: r²SCAN, HSE06 and DD-RSH-CAM put it 12%, 7% and 8% of the way up their gaps, and differ by 5% of the gap. These results aren't independent: each hybrid starts from r²SCAN's structures and spins and tries no other charge, and r²SCAN takes HSE06's band edges.", "Across a series of dopants between the atoms in this crystal, r²SCAN, HSE06 and DD-RSH-CAM mostly agree on the trend of the levels that all three give as values. Among 16 dopants, 144 pairs of those levels have the same charges and lie at least 5% of the gap apart in some functional, and all three put 138 of these pairs in the same order. That leaves out any level that one of them doesn't settle, on which they may agree less. On whether a dopant can turn positive, negative, both or neither anywhere in the gap, they agree for 16 of the 16 whose stable charges all three give.", "The remaining notes are on the crystal's structure and ground state.", "Another structure of this formula, a measured one (COD 1200018) in space group R-3m, whose strongest bonds, judged by their lengths, form layers, lies 113 meV per atom below the crystal."]}, "run_times": {"this_property": ["Our DFT code, r²SCAN single point (2 atoms, 9×9×9 k-mesh): 3 s on 4 vCPUs (AMD EPYC).", "Our DFT code, HSE06 single point with band energies (2 atoms, 432 k-points, bands at 2 k-points): 3 s on 16 vCPUs (Intel Xeon).", "Our DFT code, r²SCAN single point with band energies (2 atoms, 12×12×12 k-mesh, bands at 4 k-points): 2 s on 4 vCPUs (AMD EPYC).", "Our DFT code, r²SCAN DFPT Γ-point phonons, permittivity and Born charges with their ground state (2 atoms, 9×9×9 k-mesh, further k-points of its own for the field's response): 4 s on 4 vCPUs (AMD EPYC).", "pydefect, finite-size charge corrections, 40 runs: 2 to 4 s each on 4 vCPUs, summing to 1.8 min.", "Its runs, timed or not, include those on the perfect crystal, and the semilocal search for the defect's structures."]}}